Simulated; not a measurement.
{"formula": "YZnInS3", "space_group": "Cmcm", "property": "Bader charges", "method": {"name": "r²SCAN, with Bader's analysis of the density", "program": "our DFT code", "known_error": "In our tests on over 100 crystals, our DFT code's and VASP's mean charges of an element differed by 0.01 e in the median, and by about 0.3 e at most, in perchlorates, where our DFT code's match a calculation with all the electrons."}, "notes": ["A Bader charge is not an oxidation state: in a salt it's usually smaller, and in an alloy it also counts how the atoms share the space.", "Our own script averages the atoms' charges, and gives any maximum of the density on a bond between two like atoms of a non-metal or metalloid to those atoms.", "The remaining notes are on the crystal's structure and ground state.", "The gap in r²SCAN is typically 20 to 30% too narrow, by our tests."], "structure": {"cell": {"a": 3.947, "b": 14.125, "c": 10.552}, "sites": [["Y", "4a", 0, 0, 0], ["Zn", "4c", 0, 0.4625, 0.25], ["In", "4c", 0, 0.7491, 0.25], ["S", "4c", 0, 0.0611, 0.25], ["S", "8f", 0, 0.3751, 0.0658]], "relaxed_in": "r²SCAN", "starting_structure": "a calculated one from the Open Quantum Materials Database"}, "values": {"mean_charges_e": {"Y": 2.02, "Zn": 0.84, "In": 0.74, "S": -1.2}, "mean_basin_volumes_Å3": {"Y": 14.3, "Zn": 12.5, "In": 29.4, "S": 30.3}}, "ground_state": {"method": "r²SCAN", "program": "our DFT code", "energy_above_hull_meV_per_atom": 96, "magnetic_order": "none"}, "run_times": {"this_property": ["Our DFT code, r²SCAN single point with Bader charges (12 atoms, 144 k-points): 14 s on 4 vCPUs (AMD EPYC)."]}}